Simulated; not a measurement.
{"formula": "PtCuAg", "space_group": "I4mm", "property": "electric field gradients and quadrupole couplings", "method": {"name": "r²SCAN", "program": "dft", "known_error": "These runs use's own PAW data, which differ from the ground state's."}, "notes": ["The gradients are for atoms at rest. Vzz is the tensor's principal value of largest size. A coupling is the size of eQVzz/h, for the isotope's tabulated quadrupole moment Q (Stone, IAEA, INDC(NDS)-0833, 2021).", "Spin–orbit coupling is left out, which can move the gradients at and beside Pt. In our tests it moved some heavy elements' by next to nothing, and Bi's in Bi₂Se₃ by over half.", "We haven't compared a gradient at Pt with measurement, so the known error doesn't cover it."], "caution": "Some of these results are doubtful; see the notes after them.", "structure": {"cell": {"a": 2.811, "c": 11.101}, "sites": [["Pt", "2a", 0, 0, 0], ["Cu", "2a", 0, 0, 0.3499], ["Ag", "2a", 0, 0, 0.6858]], "relaxed_in": "r²SCAN", "starting_structure": "a calculated one from the Alexandria database"}, "values": {"sites": {"Pt": {"Vzz_1e21_V_per_m2": 6.09, "asymmetry": 0.0, "Vzz_axis": "along c"}, "Cu": {"Vzz_1e21_V_per_m2": -0.12, "asymmetry": 0.0, "isotope": "63Cu", "quadrupole_coupling_size_MHz": 0.626, "highest_NQR_line_MHz": 0.313}, "Ag": {"Vzz_1e21_V_per_m2": -1.41, "asymmetry": 0.0}}}, "ground_state": {"method": "r²SCAN", "program": "dft", "energy_above_hull_meV_per_atom": 74, "magnetic_order": "none"}, "notes_on_the_results": {"notes": ["By Löwdin's projections in the DFT code, Pt's d orbitals hold 9.21 electrons, and dxy + dx²−y² − (dxz + dyz)/2 − dz² is −0.11, with z along the axis of Vzz. These counts move charge from anions to cations, so they compare only between sites with like neighbours, and to about 0.03 electron. A positive imbalance makes Vzz more positive, but uneven p orbitals, which aren't counted, often outweigh it.", "The gradient at Pt is what is left of large parts that cancel.", "At Cu and Ag, a coarser mesh of k-points may change the gradient by up to a quarter, or by 0.04 × 10²¹ V/m² where it is small."]}, "run_times": {"this_property": ["r²SCAN single point with electric field gradients (3 atoms, 21,952 k-points): 1.7 min on 4 vCPUs (Intel Xeon).", "r²SCAN single point with electric field gradients on a coarser k-mesh as a check (3 atoms, 9,000 k-points): 54 s on 4 vCPUs (Intel Xeon).", "r²SCAN single point (3 atoms, 4,608 k-points): 37 s on 4 vCPUs (Intel Xeon).", "Together these used 13 vCPU-minutes."]}}